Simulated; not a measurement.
{"formula": "Rb2Rh2USe6", "space_group": "C2/m", "property": "effective masses", "method": {"name": "r²SCAN+rVV10 without spin–orbit coupling or phonons, as the bare bands' conductivity masses, averaged over each edge's carriers at 300 K", "program": "The DFT code and BoltzTraP2 26.3.1", "known_error": "We have no test on magnets or on bands as narrow as its holes', whose masses depend strongly on the functional, and whose real carriers often hop as small polarons."}, "notes": ["A carrier's mass is the harmonic mean over directions.", "The distance to the next band is the least at one k-point, among the states within 0.1 eV of the edge.", "The masses are averaged over magnetic domains.", "The moments are held in their order, which a real crystal may have lost at 300 K. Another order, even of nearly the same energy, can halve or double a heavy mass.", "Values are capped at 50 mₑ. A heavier mass is only rough, and the interpolation's noise can make it far too light.", "In reality an actinide's 5f bands are much changed by spin–orbit coupling and by correlation, which are left out, so the figures for any edge that is made of them are only a rough guide.", "The remaining notes are on the crystal's structure and ground state.", "A partly filled 5f shell has several states in r²SCAN, and a calculation can end in one that is up to 0.1 eV per atom above the lowest, with another gap and another ranking of the magnetic orders.", "The ground state's moments on uranium are the spins alone, without the orbital moments that spin–orbit coupling brings. The real moments on uranium, and their order, may be quite different, or they may vanish.", "r²SCAN puts the filled 5f levels of uranium too high and the empty ones too low, so the real gap may be much wider than r²SCAN's.", "The ground state's band edges weren't searched for again with spin–orbit coupling, so its gap with that may be too wide. The ground state's two gaps alone don't show whether spin–orbit coupling has inverted the bands.", "With spin–orbit coupling a gap in r²SCAN+rVV10 is usually too narrow, unless the bands are inverted, so it needn't be nearer the real one than the gap without.", "r²SCAN+rVV10 can choose the wrong magnetic order, or give one to a crystal that really has none."], "caution": "Some of these results are doubtful; see the notes after them.", "values": {"electron_mass_mₑ": 1.4, "electron_masses_by_direction_mₑ": {"at 8° from a": 0.89, "along b": 1.4, "at 8° from the normal to the ab plane": 3.9}, "electron_density_of_states_mass_mₑ": 2.3, "effective_density_of_conduction_states_at_300_K_per_cm3": 8.6e+19, "distance_to_the_next_conduction_band_of_its_spin_eV": 0.29, "hole_mass_mₑ": 40, "hole_masses_by_direction_mₑ": {"along b": 28, "at 18° from [101]": 40, "along [10−1]": "over 50"}, "hole_density_of_states_mass_mₑ": 15, "effective_density_of_valence_states_at_300_K_per_cm3": 1.4e+21, "distance_to_the_next_valence_band_of_its_spin_eV": 0.02}, "structure": {"cell": {"a": 6.366, "b": 11.407, "c": 8.407, "beta": 103.38}, "sites": [["Rb", "4g", 0, 0.1561, 0], ["Rh", "4h", 0, 0.3347, 0.5], ["U", "2c", 0, 0, 0.5], ["Se", "4i", 0.3175, 0, 0.316], ["Se", "8j", 0.2356, 0.1843, 0.6801]], "relaxed_in": "r²SCAN+rVV10", "starting_structure": "a calculated one from the Alexandria database"}, "ground_state": {"method": "r²SCAN+rVV10", "program": "dft", "energy_above_hull_meV_per_atom": 29, "magnetic_order": "antiferromagnetic"}, "notes_on_the_results": {"notes": ["Holes: 28.3 mₑ along b, 40.4 at 18° from [101] and 66 along [10−1], with a harmonic mean of 39.8. Their density-of-states mass, with all bands and valleys, is 14.9 mₑ. At the edge's own wavevector, the next band of its spin lies 0.15 eV lower. Among the states within 0.1 eV of the edge, that vertical distance falls to about 0.02 eV.", "The gap of these bands, 0.43 eV, is well under HSE06's, 1.66, so their edges may be other states than the real ones, or have other shapes.", "The magnetic cell is twice as large as the crystal's primitive cell. That folds the bands, so the next band can be the same one, brought from another wavevector."]}, "run_times": {"this_property": ["r²SCAN+rVV10 single point with band energies, 6 runs (22 atoms, 72 k-points, spin-polarised): from 1.8 min (bands at 1 k-point) to 5.0 min (bands at 320 k-points) on 16 vCPUs (Intel Xeon), summing to 18 min.", "BoltzTraP2, band interpolation and Boltzmann transport (22 atoms, 8 bands, 578 irreducible k-points): 8 s on 4 vCPUs (Intel Xeon).", "Together these used 4.9 vCPU-hours."]}}